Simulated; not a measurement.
{"formula": "Mn2C", "space_group": "P-31m", "property": "magnetic ground state among collinear orders", "method": {"name": "r²SCAN", "program": "dft", "known_error": "On metals of V to Ni other than oxides and halides in our tests, it told rightly whether a magnet has a net moment or is an antiferromagnet in 82 of 96, made strong magnets' net moments 14% too large on average, and gave moments to 13 of 22 that have no magnetic order. Its competing phases and elements may have used any of our builds. Put on one zero, their energies agreed within 0.13 meV per atom in nine of ten, but about one magnetic run in fifty ended in another state."}, "notes": ["The moments are spins alone, and a site's is that within a sphere whose radius is about 0.4 of its atom's shortest bond.", "A label such as C1 counts that element's sites, in the structure's order.", "Moments that are too large can reverse the polarisation's sign, as they do in iron.", "In our tests r²SCAN made most magnetic metals' net moments too large, a few by over half. A weak moment can be several times too large, and even a large one may not be real."], "caution": "Some of these results are doubtful; see the notes after them.", "structure": {"cell": {"a": 4.908, "c": 4.482}, "sites": [["Mn", "6k", 0.3359, 0, 0.2495], ["C", "1a", 0, 0, 0], ["C", "2d", "1/3", "2/3", 0.5]], "relaxed_in": "r²SCAN", "starting_structure": "a calculated one from the Open Quantum Materials Database"}, "values": {"magnetic_order": "ferromagnetic", "kind_of_order_is_decided_in_this_method": true, "net_moment_μB_per_formula_unit": 5.27, "magnetisation_T": 1.97, "site_moments_μB": {"Mn": 2.54, "C1": -0.26, "C2": -0.29}, "spin_polarisation_at_fermi_level_percent": -39, "list_of_orders": [{"order": "parallel spins", "energy_meV_per_magnetic_atom": 0}, {"order": "spins opposed in all of the other Mn–Mn pairs at 2.76 Å, none of the bridged Mn–Mn pairs at 2.76 Å and half of the Mn–Mn pairs at 2.78 Å", "energy_meV_per_magnetic_atom": 59}, {"order": "spins opposed in 2/3 of the other Mn–Mn pairs at 2.76 Å, 2/3 of the bridged Mn–Mn pairs at 2.76 Å and none of the Mn–Mn pairs at 2.78 Å", "energy_meV_per_magnetic_atom": 73}]}, "ground_state": {"method": "r²SCAN", "program": "dft", "energy_above_hull_meV_per_atom": 37}, "notes_on_the_results": {"notes": ["By their coarse meshes of k-points, the list's energies can be several meV off.", "The polarisation is averaged over about 0.1 eV, and is negative since it favours the minority spin.", "The crystal lies 37 meV per atom above another structure of this formula, one built by analogy with a form of Fe₂C, in space group Pnnm.", "This is the lowest state found from 16 collinear starts. The list's distances and energies, per Mn, are from rougher runs with fewer k-points, on the structure relaxed from parallel spins. With the two compared states relaxed and with the full k-points, the best other state lies 45 meV per Mn higher. The list leaves out further states, from +79 up."]}}